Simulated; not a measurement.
{"formula": "Sr3Co(CN)3", "space_group": "P6_3/m", "property": "point defect", "of": {"defect": "O on N's site"}, "method": {"name": "HSE06 supercell at one k-point, with the atoms held where r²SCAN left them after a search in PBEsol, and corrected for its size", "program": "VASP 6.6.1, with our DFT code for the band gap and the permittivities, and pydefect 0.10.1 for the correction"}, "notes": ["Charges from +1 to −1 were calculated, in a supercell of 60 atoms whose images lie 10.2 Å apart. There, at one mean-value k-point, away from Γ, VASP relaxed ten defect structures with PBEsol, and then, with r²SCAN, the best at each charge that the defect held. A relaxation stops, often at its first step in the second functional, once it is predicted to gain under 4 meV more in the first or 8 meV in the second, and that gain is counted. One that runs out of steps may have up to 50 meV left. The size correction (after Kumagai and Oba) uses a static permittivity of 10.2 to 12.8 by axis.", "Only the nearest neighbours are listed, so longer bonds may be left out.", "The remaining notes are on the crystal's structure and ground state.", "The gap in r²SCAN is typically 20 to 30% too narrow, by our tests."], "structure": {"cell": {"a": 8.68, "c": 5.389}, "sites": [["Sr", "6h", 0.372, 0.0655, 0.25], ["Co", "2c", "1/3", "2/3", 0.25], ["C", "6h", 0.1492, 0.6957, 0.25], ["N", "6h", 0.0236, 0.7248, 0.25]], "relaxed_in": "r²SCAN", "starting_structure": "a calculated one from the Materials Project"}, "values": {"host_band_gap_eV": 1.69, "stable_charges": [1, 0, -1], "transition_levels": [{"charges": "+1/0", "above_valence_band_eV": 1.19, "below_conduction_band_eV": 0.49}, {"charges": "0/-1", "above_valence_band_eV": 1.29, "below_conduction_band_eV": 0.4}]}, "ground_state": {"method": "r²SCAN", "program": "our DFT code", "energy_above_hull_meV_per_atom": 0, "magnetic_order": "none"}, "notes_on_the_results": {"notes": ["VASP then ran HSE06 on four of the defect's structures and on the perfect cell, with the atoms held. Those are the states that were stable in r²SCAN or might become so, and the hybrid hasn't tested any other charge. The valence-band top is the perfect cell's highest level, moved by r²SCAN's step from its k-point to the true top, and the gap of 1.7 eV is HSE06's by our DFT code.", "As the Fermi level rises through the gap, the defect's charge goes from +1 to 0, then −1. (+1/0) lies 1.19 eV above the valence-band top and 0.49 eV below the conduction-band bottom. (0/−1) lies 1.29 eV above the valence-band top and 0.40 eV below the conduction-band bottom.", "Counting from the valence-band top, the study from r²SCAN's energies, in the same gap, has (+1/0) at 1.02 eV; (0/−1) at 1.21 eV. That study's energy at a charge of 0 isn't plain r²SCAN's, whose self-interaction tends to spread a carrier. The trapped electron's energy is taken from its orbital, as calculated in the same structure without that carrier. Not all of that study's levels are settled.", "At a charge of +1, it has 1 C at 1.27 Å, where N had 1 C at 1.24 Å. At a charge of 0, with one unpaired electron and 70% of the atoms' spin on one Co, one C and one O, it has 1 C at 1.33 Å, where N had 1 C at 1.24 Å, and lies 0.4 Å off the site. At a charge of −1, it has 1 C at 1.40 Å, where N had 1 C at 1.24 Å, and lies 0.6 Å off the site.", "With self-interaction taken out, the study in r²SCAN traps an electron 0.67 eV from the conduction-band bottom, at a charge of 0. Methods can differ by half an eV or more on such a carrier, even on one structure.", "The charge 0 is stable by only 0.05 eV, which is within this method's error, so it may not be stable at all. HSE06 may make the gap of a non-magnetic compound of Co far too wide, as it does pyrite's by over 1 eV, so levels may lie nearer one edge or both than is given."], "on_the_method": {"known_error": "Twenty donors' levels were 0.13 eV from measured ones on average, but the eight deeper than 0.1 eV were 0.3 off and the worst 1.2."}}, "run_times": {"this_property": ["Our DFT code, r²SCAN single point (20 atoms, 45 k-points): 8 s on 4 vCPUs (Intel Xeon 6975P-C).", "Our DFT code, HSE06 single point with band energies (20 atoms, 45 k-points, bands at 1 k-point): 74 s on 16 vCPUs (AMD EPYC).", "Our DFT code, r²SCAN single point with band energies (20 atoms, 96 k-points, bands at 4 k-points): 18 s on 4 vCPUs (AMD EPYC).", "Our DFT code, r²SCAN DFPT Γ-point phonons, permittivity and Born charges with their ground state (20 atoms, 45 k-points, further k-points of its own for the field's response): 50 s on 16 vCPUs (AMD EPYC).", "pydefect, finite-size charge corrections, 22 runs: 2 to 4 s each on 4 vCPUs (AMD EPYC), summing to 57 s.", "Its runs, timed or not, include those on the perfect crystal, and the semilocal search for the defect's structures."]}}